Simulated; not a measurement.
{"formula": "CaYCuTeSe2", "space_group": "Cmcm", "property": "point defect", "of": {"defect": "Li on Ca's site"}, "method": {"name": "HSE06 supercell at one k-point, with the atoms held where r²SCAN+rVV10 left them after a search in PBEsol, and corrected for its size", "program": "VASP 6.6.1, with our DFT code for the band gap and the permittivities, and pydefect 0.10.1 for the correction"}, "notes": ["Charges from +1 to −1 were calculated, in a supercell of 60 atoms whose images lie 11.1 Å apart. There, at one mean-value k-point, away from Γ, VASP relaxed eight defect structures with PBEsol, and then, with r²SCAN+rVV10, the best at each charge that the defect held. A relaxation stops, often at its first step in the second functional, once it is predicted to gain under 4 meV more in the first or 8 meV in the second, and that gain is counted. One that runs out of steps may have up to 50 meV left. The size correction (after Kumagai and Oba) uses a static permittivity of 13.1 to 17.3 by axis.", "Only the nearest neighbours are listed, so longer bonds may be left out.", "A shallow level's depth isn't the hybrid's own, since the model takes its mass and permittivity from the study in r²SCAN.", "The remaining notes are on the crystal's structure and ground state.", "r²SCAN+rVV10 puts Cu's and Ag's filled d levels too high, so such a compound's gap is typically 0.6 to 1.1 eV too narrow, and can close."], "caution": "Some of these results are doubtful; see the notes after them.", "structure": {"cell": {"a": 4.034, "b": 13.549, "c": 11.07}, "sites": [["Ca", "4c", 0, 0.2187, 0.25], ["Y", "4a", 0, 0, 0], ["Cu", "4c", 0, 0.5242, 0.25], ["Te", "4c", 0, 0.9013, 0.25], ["Se", "8f", 0, 0.3648, 0.5766]], "relaxed_in": "r²SCAN+rVV10", "starting_structure": "a calculated one from the Open Quantum Materials Database"}, "values": {"host_band_gap_eV": 1.47, "stable_charges": [0, -1], "transition_levels": [{"charges": "0/-1", "above_valence_band_eV": 0.03, "below_conduction_band_eV": 1.44, "kind": "shallow acceptor"}]}, "ground_state": {"method": "r²SCAN+rVV10", "program": "our DFT code", "energy_above_hull_meV_per_atom": 41, "magnetic_order": "none"}, "notes_on_the_results": {"notes": ["VASP then ran HSE06 on two of the defect's structures and on the perfect cell, with the atoms held. Those are the states that were stable in r²SCAN or might become so, and the hybrid hasn't tested any other charge. The valence-band top is the perfect cell's highest level, moved by r²SCAN's step from its k-point to the true top, and the gap of 1.5 eV is HSE06's by our DFT code. These values leave out spin–orbit coupling, which narrows the ground state's gap by 0.07 eV.", "As the Fermi level rises through the gap, the defect's charge goes from 0 to −1. (0/−1) is shallow: no deeper state of its hole was found, and a hydrogen-like model with a calculated band mass of 0.56 free-electron masses binds it by roughly 0.032 eV. No positive state was found to be stable in the gap.", "Counting from the valence-band top, the study from r²SCAN+rVV10's energies, in the same gap, has (0/−1) shallow, about 0.032 eV from the valence-band top by a hydrogen-like model.", "At a charge of −1, it has 4 Se at 2.89 Å, 2 Cu at 3.05 Å and 2 Te at 3.43 Å, where Ca had 4 Se at 3.01 Å, 2 Te at 3.19 Å and 2 Cu at 3.32 Å, and lies 0.4 Å off the site.", "In HSE06 some of the charge is in a band at a charge of 0, so that state is left out.", "These further numbers aren't settled. A state at a charge of 0 isn't counted, since some of the charge is in a band. If it is counted, then by HSE06's own states, at 0 and −1, (0/−1) lies 0.06 eV inside the valence band. The energy of so spread a hole depends on the cell. At its one k-point, the perfect crystal's highest filled level lies 0.35 eV below the valence-band top, and the hole gains up to 0.09 eV by exchange with itself."], "on_the_method": {"known_error": "Only two deep acceptors' levels were checked, which were 0.06 and 0.13 eV deeper than measured."}}, "run_times": {"this_property": ["Our DFT code, r²SCAN single point, 2 runs (12 atoms): 12 s (40 k-points) and 36 s (144 k-points) on 4 vCPUs (AMD EPYC).", "Our DFT code, r²SCAN single point with band energies, 2 runs (12 atoms, 40 k-points): 16 s (bands at 4 k-points) and 27 s (bands at 52 k-points) on 4 vCPUs (AMD EPYC).", "Our DFT code, HSE06 single point with band energies (12 atoms, 81 k-points, bands at 1 k-point): 2.6 min on 16 vCPUs (AMD EPYC).", "Our DFT code, r²SCAN single point with band energies (12 atoms, 96 k-points, bands at 4 k-points): 21 s on 4 vCPUs (Intel Xeon).", "Our DFT code, r²SCAN DFPT Γ-point phonons, permittivity and Born charges with their ground state (12 atoms, 96 k-points, further k-points of its own for the field's response): 2.7 min on 16 vCPUs (Intel Xeon).", "pydefect, finite-size charge corrections, 8 runs: 2 to 3 s each on 4 vCPUs, summing to 17 s.", "Its runs, timed or not, include those on the perfect crystal, and the semilocal search for the defect's structures."]}}